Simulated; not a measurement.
{"formula": "Tl2CeCu2Se4", "space_group": "C2/m", "property": "refractive index and optical absorption", "method": {"name": "r²SCAN+rVV10 by independent particles, moved to HSE06's gap, without excitons, local fields, phonons or spin–orbit coupling", "program": "dft", "known_error": "In our tests on 54 crystals with direct gaps over 1.2 eV, it missed the refractive index measured below the gap by 3% on average, while Abbe numbers were about a quarter too high, and absorption near the edge was often only half the measured."}, "notes": ["The onsets share the error of HSE06's gap. In our three tests on gaps that end in an empty f level, HSE06 without spin–orbit coupling lay 0 to 1.1 eV above the measured optical gap.", "The remaining notes are on the crystal's structure and ground state.", "r²SCAN leaves the 4f electron of trivalent Ce at the Fermi level, which can make an insulator a metal. A partly filled 4f shell has several states in r²SCAN, and a calculation can end in one that is up to 0.1 eV per atom above the lowest.", "r²SCAN+rVV10 puts Cu's and Ag's filled d levels too high, so such a compound's gap is typically 0.6 to 1.1 eV too narrow, and can close.", "With spin–orbit coupling a gap in r²SCAN+rVV10 is usually too narrow, so it needn't be nearer the real one than the gap without."], "caution": "Some of these results are doubtful; see the notes after them.", "structure": {"cell": {"a": 14.756, "b": 4.064, "c": 7.856, "beta": 109.3}, "sites": [["Tl", "4i", 0.1383, 0, 0.5672], ["Ce", "2a", 0, 0, 0], ["Cu", "4i", 0.3168, 0, 0.0096], ["Se", "4i", 0.2022, 0, 0.1808], ["Se", "4i", 0.4756, 0, 0.238]], "relaxed_in": "r²SCAN+rVV10", "starting_structure": "a calculated one from the Alexandria database"}, "values": {"refractive_index_at_long_wavelengths": 3.09, "electronic_permittivity": 9.57, "refractive_index_at_589_nm": 3.77, "refractive_index_at_589_nm_by_polarisation": {"along b": 3.57, "nearly perpendicular to the ab plane": 3.62, "at 7° from a": 4.1}, "birefringence_at_long_wavelengths": 0.3, "birefringence_at_589_nm": 0.523, "abbe_number": null, "onset_of_direct_absorption_at_1_per_μm_eV": 1.43, "onset_above_band_gap_eV": 0.27, "onset_of_direct_absorption_at_10_per_μm_eV": 1.95, "direct_absorption_at_589_nm_per_μm": 17, "efficiency_of_an_ideal_solar_cell_0.5_μm_thick_by_direct_absorption_percent": 23.9}, "ground_state": {"method": "r²SCAN+rVV10", "program": "dft", "energy_above_hull_meV_per_atom": 0, "magnetic_order": "none"}, "notes_on_the_results": {"notes": ["Every transition is moved up by 1.05 eV, which makes the least direct gap 1.43 eV, as in HSE06. The band gap in HSE06 is 1.16 eV, and without phonons nothing is absorbed between the two.", "The transition across r²SCAN+rVV10's least direct gap, at Γ, is forbidden or nearly so: its Kane energy 2|p|²/m is under 0.01 eV. The first transition at that point whose mean Kane energy is 1 eV or more lies 2.47 eV higher.", "Some polarisation reaches 1 per μm at 1.43 eV, and at 1.76 eV all of them do, a spread of 0.33 eV. The first polarisation lies along b and the last nearly perpendicular to the ab plane, 90° apart.", "Up to 8 eV, the mean ε₂, smoothed by 0.1 eV, has peaks of 8.9 at 2.3 eV and 12 at 4.3 eV.", "Light of 589 nm lies above the direct gap, so the index there is the real part of a complex one, which we haven't tested and which can change fast with the wavelength. The mean index doesn't rise from 656 nm to 486, where it is 3.80 and 3.08, so it has no Abbe number.", "Sunlight (AM1.5G) offers 41.8 mA/cm² above the band gap of 1.16 eV, of which a film 500 nm thick on a mirror, with no reflection at its front, absorbs 30.2 by direct transitions. With only the radiative loss of a perfect absorber with that gap, a film's efficiency would be 23.9%. That is as uncertain as the absorption near the edge.", "The shift exceeds the gap that it corrects, so the strength of the absorption near the edge is uncertain. If p, d or f levels of Tl form a band edge, spin–orbit coupling mixes them, which can brighten a weak or forbidden transition, though not one that parity forbids, and can shrink the spread between polarisations. r²SCAN+rVV10 misplaces the f levels of Ce, so the transitions from or to them are unreliable.", "Spin–orbit coupling, which is left out, narrows the least direct gap by 0.12 eV, and may move the onsets by as much.", "The remaining notes are on the crystal's structure and ground state.", "Its Ce comes out tetravalent, with no moment, which is doubtful in a compound without N, O, F or Cl: in our tests Ce was trivalent in all 30 such compounds that had a gap and a measured structure, though most of their formulas ask for that. So the real crystal, if it exists, may have moments on Ce, and then a narrower gap or none, whatever the method's usual error."]}, "run_times": {"this_property": ["HSE06 single point with band energies (9 atoms, 80 k-points, bands at 5 k-points): 3.8 min on 16 vCPUs (AMD EPYC).", "r²SCAN+rVV10 single point with independent-particle optics (9 atoms, 160 k-points, 80-point k-mesh for the optics, 124 bands, k·p interpolation between the k-points): 77 s on 4 vCPUs (AMD EPYC).", "r²SCAN+rVV10 single point with independent-particle optics (9 atoms, 160 k-points, 1 k-point for the optics, 24 empty bands): 62 s on 4 vCPUs (AMD EPYC).", "Together these used 71 vCPU-minutes."]}}